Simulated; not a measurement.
{"formula": "Tl2SnGeBr6", "space_group": "P2_1/c", "property": "relaxed structure and formation energy", "method": {"name": "r²SCAN+rVV10", "program": "our DFT code"}, "notes": ["A learned potential took the relaxation's first steps, and DFT finished it. No distortion of lower symmetry was looked for, except any that an order of spins or orbitals brings, so the crystal may be unstable against one.", "The values with spin–orbit coupling rest on a further run, with no atom moved. All the others leave it out. In our tests on six compounds, our DFT code and VASP differed by 0.01 eV per atom on average in the coupling's effect on the formation energy.", "The hull is built from a list of measured and predicted phases of these elements, in the same method. Most of those were relaxed by a learned potential and then loosely by DFT, which in a few left the potential's cell as it was.", "Without spin–orbit coupling, which lowers free atoms of Tl, Pb, Bi and Po, the cohesive energy is too high.", "A label such as Br1 counts that element's sites, in the structure's order.", "Our list of phases has no other structure of this formula, so none was compared.", "Without spin–orbit coupling, the gap in r²SCAN+rVV10 of a halide of Tl or Pb is typically about 10% too narrow.", "With spin–orbit coupling a gap in r²SCAN+rVV10 is usually too narrow, so it needn't be nearer the real one than the gap without."], "structure": {"cell": {"a": 7.223, "b": 8.115, "c": 13.132, "beta": 123.39}, "sites": [["Tl", "4e", 0.2947, 0.0939, 0.7517], ["Sn", "2a", 0, 0, 0], ["Ge", "2d", 0.5, 0, 0.5], ["Br", "4e", 0.1509, 0.0201, 0.2571], ["Br", "4e", 0.2271, 0.6801, 0.0482], ["Br", "4e", 0.3833, 0.1967, 0.0495]], "relaxed_in": "r²SCAN+rVV10", "before_relaxation": {"source": "a calculated one from the Alexandria database", "space_group": "P2_1/c", "cell": {"a": 7.645, "b": 8.128, "c": 13.488, "beta": 124.36}, "sites": [["Tl", "4e", 0.2797, 0.0776, 0.7509], ["Sn", "2a", 0, 0, 0], ["Ge", "2d", 0.5, 0, 0.5], ["Br", "4e", 0.1551, 0.0246, 0.2575], ["Br", "4e", 0.2502, 0.6923, 0.0496], ["Br", "4e", 0.3648, 0.2067, 0.0512]]}}, "values": {"formation_energy_eV_per_atom": -0.798, "energy_above_hull_meV_per_atom": 26, "cohesive_energy_eV_per_atom": 2.91, "band_gap_eV": 1.29, "gap_is_direct": true, "least_direct_gap_eV": 1.29, "density_g_per_cm3": 5.58, "volume_Å3_per_atom": 32.13, "magnetic_order": "none", "formation_energy_with_spin_orbit_eV_per_atom": -0.758, "band_gap_with_spin_orbit_eV": 1.17, "least_direct_gap_with_spin_orbit_eV": 1.17, "dimensions_of_bonding": 3, "is_polar": false, "nearest_neighbours_Å": {"Ge–Br": 2.78, "Sn–Br": 2.93, "Tl–Br": 3.29}, "neighbours": {"Tl": "8 Br at 3.29 to 3.72 Å [1 more Br at 4.17 Å]", "Sn": "6 Br (2 at 2.93, 2 at 2.94 and 2 at 2.95 Å) [SnBr₆ octahedron, angles 85 to 95°]", "Ge": "6 Br (2 at 2.78 and 4 at 2.79 Å) [GeBr₆ octahedron, angles 86 to 94°]", "Br1": "1 Ge at 2.78 Å, 1 Sn at 2.93 Å (Ge–Br–Sn 148°) and 2 Tl at 3.29 and 3.31 Å", "Br2": "1 Ge at 2.79 Å, 1 Sn at 2.95 Å and 3 Tl (1 at 3.30, 1 at 3.49 and 1 at 3.72 Å)", "Br3": "1 Ge at 2.79 Å, 1 Sn at 2.94 Å (Ge–Br–Sn 143°) and 3 Tl (1 at 3.33, 1 at 3.49 and 1 at 3.69 Å)"}, "lowest_mixture_of_other_formulas": [{"formula": "TlGeBr3", "space_group": "P2_12_12_1", "share_of_atoms": 0.5, "formation_energy_eV_per_atom": -0.75, "structure_is_by_analogy": true}, {"formula": "TlSn2Br5", "space_group": "I4/mcm", "share_of_atoms": 0.32, "formation_energy_eV_per_atom": -0.884, "structure_is_from": "the Materials Project"}, {"formula": "Tl3SnBr5", "space_group": "P2_12_12_1", "share_of_atoms": 0.18, "formation_energy_eV_per_atom": -0.927, "structure_is_by_analogy": true}], "energy_above_that_mixture_meV_per_atom": 26}, "notes_on_the_results": {"notes": ["Through its 8 Br, Tl shares faces with 1 Sn and 1 Ge, edges with 4 Tl, 2 Sn and 2 Ge, and corners with 6 Tl, 1 Sn and 1 Ge. Through its 6 Br, Sn shares faces with 2 Tl, edges with 4 Tl, and corners with 2 Tl and 6 Ge. Through its 6 Br, Ge shares faces with 2 Tl, edges with 4 Tl, and corners with 2 Tl and 6 Sn.", "The formation energy is relative to hcp Tl, grey Sn, diamond Ge and solid Br₂.", "No moments survive from a start with parallel spins.", "The band gap is direct, at Γ."], "on_the_method": {"known_error": "On compounds with a large volume per atom in our tests, it missed measured formation enthalpies by 0.06 eV per atom and volumes by 1.7% on average. Its competing phases and elements may have used any of our builds. Put on one zero, their energies agreed within 0.13 meV per atom in nine of ten, but about one magnetic run in fifty ended in another state."}}, "run_times": {"relaxation_and_ground_state": ["The learned potential PET-MAD, first guess at the structure, which DFT may not use (20 atoms): 15 s on 4 vCPUs (AMD EPYC).", "Our DFT code, r²SCAN+rVV10 single point (20 atoms, 18 k-points, spin-polarised): 13 s on 16 vCPUs (Intel Xeon).", "Our DFT code, r²SCAN+rVV10 single point (20 atoms, 12 k-points): 18 s on 4 vCPUs (Intel Xeon).", "Our DFT code, r²SCAN+rVV10 relaxation, 2 runs (20 atoms): 12 s (18 k-points, 6 steps) and 25 s (72 k-points, 4 steps) on 16 vCPUs (Intel Xeon).", "Our DFT code, r²SCAN+rVV10 single point with band energies, 2 runs (20 atoms, 24 k-points): 9 s (bands at 6 k-points) and 24 s (bands at 74 k-points) on 16 vCPUs (Intel Xeon).", "Our DFT code, r²SCAN+rVV10+SOC single point with band energies, 2 runs (20 atoms, 12 k-points): 23 s (bands at 11 k-points) and 27 s (with a search for the band edges over many further k-points) on 16 vCPUs (Intel Xeon).", "Together these used 38 vCPU-minutes."]}}